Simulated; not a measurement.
{"formula": "PdPtF6", "space_group": "P2_1/c", "property": "lattice thermal conductivity", "of": {"temperature_K": 300}, "method": {"name": "the phonons' Boltzmann equation with three-phonon, four-phonon and isotope scattering but none by spins, and wave-like tunnelling between branches, on forces from r²SCAN", "program": "The DFT code, phono3py 4.13 and FourPhonon 1.3, with our own scripts for the force constants", "known_error": "In our test of r²SCAN near 300 K on 44 crystals that are bonded in three dimensions, it lay typically 13% above single crystals' measured values and 50% above polycrystals', and one in ten was off by a factor of 2. None of those was a metal or a magnet, or held hydrogen."}, "notes": ["Pd and Pt are ordered here on sites with like surroundings, over which a real sample may mix them at random. The conductivity is the ordered model's. Scattering by disorder is left out, so the disordered alloy's may be several times lower, above all where it mixes unlike masses.", "The conductivity is a mean over directions, for the perfect lattice as it is at 0 K, whether or not that survives to this temperature.", "The force constants were fitted to the forces in 86 randomly displaced supercells, with Born charges found by perturbation theory with PBEsol+U, on the crystal as relaxed in that, with a U of 3.5 eV on Pd.", "The forces are those of the ferromagnetic state that was calculated, at 0 K. Heat that the spins carry is left out, and so is their scattering of phonons. That scattering would lower the lattice's part, above all where the spins are disordered. In our test at 300 K, MnF₂, MnO and MnTe, and NiO and Fe₂O₃ with a U, came out at 0.7 to 1.4 times their measured conductivities, but Cr₂O₃ at 3.4 times.", "The strongest bonds set the cubic forces' share, which says little of a loosely held atom.", "The carriers' medians are weighted by the heat that each mode carries, and that of the free path needn't be the product of the other two. These medians follow whichever modes still carry the heat, so more scattering can raise them.", "Branches are counted from the lowest at each wavevector.", "The phonons' mesh has 495 wavevectors, and a listed mode's share of the heat is that of all its equivalent wavevectors together. The modes nearest Γ also stand for the longer waves that the mesh misses, so their shares, and those of the lowest frequencies, depend on the mesh. The four-phonon rates are sampled at random, so the lifetime and share of a mode that is scattered mostly that way can be far off.", "Tunnelling between branches is in the conductivity, and is left out of the shares of the heat and of the medians.", "An element's sites are numbered in the order in which the structure lists them.", "The heat capacity and the diffusivity too are the vibrations' alone.", "Wavevectors q are in the reciprocal axes of the conventional cell.", "The values leave out spin–orbit coupling.", "The remaining notes are on the crystal's structure and ground state.", "r²SCAN can choose the wrong magnetic order, or give one to a crystal that really has none."], "caution": "The crystal's structure or ground state is in some doubt; see the notes after the results.", "values": {"conductivity_W_per_m_K": 7.6, "conductivity_by_axis_W_per_m_K": {"a": 6.9, "b": 7.9, "c": 7.1}, "principal_conductivities_W_per_m_K": [6.8, 7.9, 8.0], "isotopically_pure_conductivity_W_per_m_K": 7.6, "conductivity_in_100_nm_grains_W_per_m_K": 5.5, "conductivity_by_axis_within_one_100_nm_grain_W_per_m_K": {"a": 5.2, "b": 5.9, "c": 5.0}, "frequency_below_which_heat_is_carried_in_100_nm_grains_cm-1": {"50%": 56, "90%": 113}, "percent_of_heat_by_the_lowest_three_branches_in_100_nm_grains": 65, "lattice_thermal_diffusivity_mm2_per_s": 3.0, "isochoric_heat_capacity_MJ_per_m3_K": 2.53, "heat_carriers": {"median_free_path_nm": 31, "median_speed_km_per_s": 2.7, "median_lifetime_ps": 11, "percent_of_heat_capacity_that_carries_half_the_heat": 2.3}, "frequency_below_which_heat_is_carried_cm-1": {"50%": 49, "90%": 93}, "percent_of_heat_by_frequency_cm-1": {"0 to 40": 39, "40 to 60": 27, "60 to 80": 19, "80 to 100": 7, "100 to 120": 2, "120 to 140": 2, "over 140": 5}, "percent_of_heat_by_branch": {"1": 27, "2": 28, "3": 18, "4": 8, "5": 8, "6": 3, "7 to 48": 9}, "modes_that_carry_the_most_heat": [{"branch": 2, "at": "q = (1/11, 1/9, −1/5)", "equivalent_wavevectors": 4, "frequency_cm-1": 21, "speed_km_per_s": 3.8, "lifetime_ps": 40, "percent_of_heat": 1.9}, {"branch": 2, "at": "q = (1/11, 1/9, 0)", "equivalent_wavevectors": 4, "frequency_cm-1": 22, "speed_km_per_s": 3.9, "lifetime_ps": 37, "percent_of_heat": 1.8}, {"branch": 3, "at": "q = (1/11, 0, 0)", "equivalent_wavevectors": 2, "frequency_cm-1": 22, "speed_km_per_s": 4.0, "lifetime_ps": 44, "percent_of_heat": 1.4}, {"branch": 1, "at": "q = (0, 1/9, 1/5)", "equivalent_wavevectors": 4, "frequency_cm-1": 22, "speed_km_per_s": 3.4, "lifetime_ps": 33, "percent_of_heat": 1.3}, {"branch": 2, "at": "q = (0, 1/9, 1/5)", "equivalent_wavevectors": 4, "frequency_cm-1": 26, "speed_km_per_s": 3.7, "lifetime_ps": 27, "percent_of_heat": 1.3}, {"branch": 3, "at": "q = (1/11, 0, −1/5)", "equivalent_wavevectors": 2, "frequency_cm-1": 20, "speed_km_per_s": 2.9, "lifetime_ps": 49, "percent_of_heat": 0.9}, {"branch": 3, "at": "q = (0, 1/9, 0)", "equivalent_wavevectors": 2, "frequency_cm-1": 24, "speed_km_per_s": 3.5, "lifetime_ps": 37, "percent_of_heat": 0.8}, {"branch": 3, "at": "q = (1/11, 1/9, 0)", "equivalent_wavevectors": 4, "frequency_cm-1": 37, "speed_km_per_s": 4.2, "lifetime_ps": 15, "percent_of_heat": 0.8}], "heat_capacity_weighted_anharmonic_linewidth_percent_of_frequency": 3.5, "cubic_forces_at_classical_thermal_displacements_percent_of_harmonic": 17, "four_phonon_percent_of_heat_carrying_phonons_scattering": 15, "tunnelling_percent_of_conductivity": 5}, "structure": {"cell": {"a": 5.101, "b": 5.581, "c": 9.1, "beta": 123.21}, "sites": [["Pd", "2a", 0, 0, 0], ["Pt", "2d", 0.5, 0, 0.5], ["F", "4e", 0.1112, 0.165, 0.4284], ["F", "4e", 0.2836, 0.6931, 0.4306], ["F", "4e", 0.4106, 0.0458, 0.2642]], "relaxed_in": "r²SCAN", "starting_structure": "a calculated one from the Alexandria database"}, "ground_state": {"method": "r²SCAN", "program": "dft", "energy_above_hull_meV_per_atom": 11, "magnetic_order": "ferromagnetic"}, "notes_on_the_results": {"notes": ["The direction of the lowest principal value lies 23° from a.", "The conductivity would be 19% higher without four-phonon scattering, and 1% lower in the relaxation-time approximation.", "Our own correction for the longest sound waves, which phono3py's mesh samples poorly, gives 8% of the conductivity.", "The grains' walls are taken to scatter every phonon. The conductivity in grains includes 0.42 W/(m K) of tunnelling, which was calculated again with the walls' scattering added to the modes' widths. The values by axis within one grain include tunnelling.", "Tunnelling isn't calculated again for the mean values without four-phonon scattering and with one isotope of each element, but is held at 0.41 W/(m K).", "By the fitted force constants, the lowest optical mode at Γ is 50 cm⁻¹, moving the atoms mostly along b, with 51% of its kinetic energy on Pt, 25% on F (11% on F2 and 10% on F1) and 25% on Pd; and the lowest mode of the waves that double the cell, at q = (0, 0, 1/2), is 22 cm⁻¹, moving the atoms mostly along b, with 46% of its kinetic energy on Pt, 29% on F (11% on F3) and 24% on Pd. Under 40 cm⁻¹ the fit can be off by tens of cm⁻¹, and can hide a weak instability. A mode can be low because its atoms are heavy, so these shares needn't show which atom is held most loosely.", "A separate calculation of its harmonic spectrum, by frozen waves, found no imaginary mode at its own wavevectors.", "The remaining notes are on the crystal's structure and ground state.", "The crystal lies 11 meV per atom above another structure of this formula, a measured one (COD 1538920) in space group R-3.", "Without a U, the gap in r²SCAN of a compound with moments on an open d shell can be several times too narrow."]}, "run_times": {"this_property": ["Drawing of randomly displaced supercells: 2 s on 4 vCPUs (AMD EPYC).", "r²SCAN single point, 90 runs (spin-polarised): from 12 s (48 atoms, 12 k-points) to 77 s (80 atoms, 18 k-points) on 16 vCPUs (AMD EPYC), summing to 44 min.", "PBEsol+U single point (16 atoms, 54 k-points, spin-polarised): 13 s on 4 vCPUs (AMD EPYC).", "PBEsol+U single point (16 atoms, 200 k-points, spin-polarised): 15 s on 16 vCPUs (AMD EPYC).", "PBEsol+U relaxation (16 atoms, 54 k-points, spin-polarised, 5 steps): 10 s on 16 vCPUs (AMD EPYC).", "PBEsol+U single point with band energies, 2 runs (16 atoms, 200 k-points, spin-polarised): 14 s (bands at 21 k-points) and 22 s (bands at 115 k-points) on 16 vCPUs (AMD EPYC).", "PBEsol+U DFPT permittivity and Born charges with their ground state (16 atoms, 96 k-points, further k-points of its own for the field's response, spin-polarised): 70 s on 16 vCPUs (AMD EPYC).", "phono3py and FourPhonon, phonon Boltzmann transport with three-phonon scattering and randomly sampled four-phonon processes, after a fit of force constants to given forces (16 atoms, 495 three-phonon q-points): 6.9 min on 16 vCPUs (AMD EPYC).", "Together these used 14 vCPU-hours."]}}